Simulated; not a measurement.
{"formula": "MgGa2SiAs4", "space_group": "I-42m", "property": "point defect", "of": {"defect": "As vacancy"}, "method": {"name": "r²SCAN supercell at one k-point, searched from several starting structures in PBEsol, corrected for its size, and set against HSE06's band edges", "program": "VASP 6.6.1, with our DFT code for the band edges and the permittivity, and pydefect 0.10.1 for the correction", "known_error": "Seven anion vacancies' levels were 0.6 eV from measured ones on average; formation energies were 0.5 eV off for Schottky and Frenkel pairs, nearly all in halides, and a like calculation of neutral oxygen vacancies was 0.8 eV off."}, "notes": ["The remaining notes are on the crystal's structure and ground state.", "The gap in r²SCAN is typically 20 to 30% too narrow, by our tests."], "caution": "Some of these results are doubtful; see the notes after them.", "structure": {"cell": {"a": 5.769, "c": 11.111}, "sites": [["Mg", "2a", 0, 0, 0], ["Ga", "4d", 0, 0.5, 0.25], ["Si", "2b", 0, 0, 0.5], ["As", "8i", 0.2341, 0.2341, 0.3751]], "relaxed_in": "r²SCAN", "starting_structure": "a calculated one from the Alexandria database"}, "values": {"host_band_gap_eV": 1.55, "stable_charges": [1, 0, -1, -2], "transition_levels": [{"charges": "+1/0", "above_valence_band_eV": 0.85, "below_conduction_band_eV": 0.7}, {"charges": "0/-1", "above_valence_band_eV": 0.92, "below_conduction_band_eV": 0.63}, {"charges": "-1/-2", "above_valence_band_eV": 1.49, "below_conduction_band_eV": 0.06}], "formation_energy_with_fermi_level_at_valence_band_top_eV": {"+3": 2.08, "+2": 2.06, "+1": 1.94, "0": 2.79, "-1": 3.71, "-2": 5.2, "-3": 7.02}, "formation_energy_with_fermi_level_in_mid_gap_eV": 2.72, "growth_for_these_energies": {"favours_the_defect": "most", "chemical_potentials_from_elements_at_0_K_eV": {"As": -0.27}, "in_equilibrium_with": ["the phases into which the crystal would decompose, in its place", "elemental Si", "solid MgSiAs₂ from the Materials Project", "solid Mg₃As₂ from the Materials Project"]}, "opposite_growth": {"chemical_potentials_from_elements_at_0_K_eV": {"As": -0.04}, "in_equilibrium_with": ["the phases into which the crystal would decompose, in its place", "solid MgSiAs₂ from the Materials Project", "solid MgAs₄ from the Materials Project", "solid SiAs₂ from the Materials Project"], "adds_to_formation_energy_eV": 0.23}, "unpaired_electrons": {"+1": 0, "0": 1, "-1": 0, "-2": 1}, "capture_of_a_carrier": {"charge_before": 0, "captures": "hole", "zero_phonon_line_eV": 0.85, "relaxation_energy_eV": 0.41, "mean_phonon_energy_meV": 16, "huang_rhys_factor": 26.5, "classical_barrier_to_nonradiative_capture_eV": 0.12, "emission_peak_if_radiative_eV": 0.44, "emission_width_at_300_K_eV": 0.35}}, "ground_state": {"method": "r²SCAN", "program": "our DFT code", "energy_above_hull_meV_per_atom": 14, "magnetic_order": "none"}, "notes_on_the_results": {"notes": ["Charges from +3 to −3 were calculated, in a supercell of 48 atoms whose images lie 10.7 Å apart. There, at one mean-value k-point, away from Γ, VASP relaxed 19 defect structures with PBEsol, and then, with r²SCAN, the best at each charge that the defect held. A relaxation stops, often at its first step in the second functional, once it is predicted to gain under 4 meV more in the first or 8 meV in the second, and that gain is counted. One that runs out of steps may have up to 50 meV left. The size correction (after Kumagai and Oba) uses a static permittivity of 12.5.", "Aligned by the mean electrostatic potential, HSE06's valence-band top lies 0.19 eV below r²SCAN's, and its conduction-band bottom 0.19 eV above r²SCAN's, whose gap is 1.18 eV with the supercell's settings. Unless it is said below, a deep level stays put while those edges move, so its depth changes by that edge's shift.", "At a charge of +1, its nearest Si (at first 2.36 Å away) moves about 0.3 Å inwards, its 2 nearest Ga (at first 2.47 Å away) move about 0.5 Å outwards, and its nearest Mg (at first 2.58 Å away) moves about 0.6 Å inwards. At a charge of 0, with one unpaired electron and 56% of the atoms' spin on one Ga, one Si and one As, its nearest Si (at first 2.36 Å away) moves about 0.2 Å inwards, its 2 nearest Ga (at first 2.47 Å away) move by up to 0.4 Å outwards and 0.1 Å inwards, and its nearest Mg (at first 2.58 Å away) moves about 0.85 Å inwards. At a charge of −1, one Mg atom nearby moves 1.0 Å towards the site, and then has 3 As at 2.75 to 3.00 Å, 1 Si at 2.85 Å and 1 Ga at 2.96 Å. At a charge of −2, with one unpaired electron and 67% of the atoms' spin on two Ga and two As, one Mg atom nearby moves 1.1 Å towards the site, and then has 3 As at 2.80 to 3.03 Å, 1 Si at 2.81 Å and 2 Ga at 2.93 to 2.97 Å.", "At a charge of +3 it or the atoms near it can rearrange, but the best such structure that was found misses being stable by 0.14 eV where it comes nearest: its nearest Si (at first 2.36 Å away) moves about 0.55 Å outwards, its 2 nearest Ga (at first 2.47 Å away) move about 0.6 Å outwards, and its nearest Mg (at first 2.58 Å away) moves about 0.15 Å outwards.", "These energies put the crystal 14 meV per atom above its competing phases of other formulas, which is within the functional's error, so it is taken as level with them, which narrows the chemical potentials' range or fixes them.", "At a charge of 0 the defect can capture a hole from the valence-band top, which frees 0.85 eV. The atoms then move, by 6.1 amu^½ Å in mass-weighted distance, and give 0.41 eV to phonons, so the emission peaks at 0.44 eV. By the forces that set off that motion, the phonons' mean energy is 16 meV, and so the Huang–Rhys factor is 26. That makes the band 0.19 eV wide at half its height in the cold, and 0.35 eV at 300 K. The two states' parabolas cross 0.12 eV up, which is the classical barrier to capture without light. Any error in HSE06's gap passes into these energies. Stiff modes rule the phonons' mean energy, so the Huang–Rhys factor is a lower bound. In our tests in GaN, this method's emission peaks were 0.15 to 0.9 eV too low.", "That near the conduction-band bottom, and at so high a charge, (−1/−2) may not lie in the gap at all, given the error of the correction for the cell's size. Not every starting structure settled in the search for a distortion that traps an electron at a charge of +3, so a lower state at a charge of +2 may have been missed.", "At a charge of −3, where it isn't stable, the last carriers may be the band's own, which only so small a cell holds near the defect. The size correction reaches 1.7 eV, so the energy at a charge of −3 is less sure. The level (−1/−2) lies inside r²SCAN's own conduction band, and would leave the gap if it moved with that edge to HSE06's. The charge 0 is stable by only 0.04 eV, which is within this method's error, so it may not be stable at all. Only the nearest neighbours are listed, so longer bonds may be left out."]}, "run_times": {"this_property": ["Our DFT code, r²SCAN single point (8 atoms, 75 k-points): 7 s on 4 vCPUs (AMD EPYC).", "Our DFT code, HSE06 single point with band energies (8 atoms, 75 k-points, bands at 2 k-points): 46 s on 16 vCPUs (AMD EPYC).", "Our DFT code, r²SCAN single point with band energies (8 atoms, 5×5×5 k-mesh, bands at 4 k-points): 8 s on 4 vCPUs (AMD EPYC).", "Our DFT code, r²SCAN DFPT Γ-point phonons, permittivity and Born charges with their ground state (8 atoms, 147 k-points, 8×8×8 k-mesh for the density and further k-points of its own for the field's response): 46 s on 16 vCPUs (AMD EPYC).", "pydefect, finite-size charge corrections, 24 runs: 2 to 4 s each on 4 vCPUs (AMD EPYC), summing to 59 s.", "Its runs, timed or not, include those on the perfect crystal, and any on an element, but not those behind its hull of competing phases."]}}